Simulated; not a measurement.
{"formula": "HfWSi", "space_group": "Pnma", "property": "orbital make-up of the electronic states", "method": {"name": "r²SCAN, with Löwdin's projections of the states", "program": "our DFT code", "known_error": "In our tests on 61 crystals, our DFT code and VASP agreed within 0.05 eV on a centre and 1 point on a share nine times in ten, but another choice of orbitals often changes a share by 10 to 60% of itself, and typically moves a centre by 0.1 eV, or by 0.3 for an early metal's d and 0.7 for a metal's p."}, "notes": ["Our DFT code projects the states on free atoms' orbitals, made orthogonal by Löwdin's method, and our own script averages over energy, so counts and shares are approximate.", "A shell's centre is the mean energy of the middle 80% of its filled states, over all its element's atoms, and its marks are the means around their 10% and 90% points. Its count includes its share of the bonds, so a formally empty shell has one too.", "Energies are from the Fermi level, and states are counted down to −17 eV. A shell may have gaps between its marks, so its centre is a mean and needn't be a level. Weight in a distant band can pull a mark far out, and the centre too.", "Densities of states are of both spins, and are converged to about 5%, except beside narrow peaks and in dips. Those at the Fermi level are averaged over about 0.1 eV, so beside a steep edge they take in its tail.", "The rest of the states lies in shells that aren't named, such as most elements' outer s, or in no orbital, as between the atoms. Most metals' empty p shells aren't projected on, so their neighbours' counts and shares take in part of that weight.", "These states are calculated without spin–orbit coupling, which would split Hf 5d and W 5d."], "values": {"filled_shells": {"Hf 5d": {"electrons_per_atom": 3.2, "centre_eV": -2.85, "lower_mark_eV": -7.0, "upper_mark_eV": -0.9}, "W 5d": {"electrons_per_atom": 5.1, "centre_eV": -3.01, "lower_mark_eV": -6.0, "upper_mark_eV": -1.2}, "Si 3p": {"electrons_per_atom": 2.9, "centre_eV": -4.09, "lower_mark_eV": -6.3, "upper_mark_eV": -1.9}}, "states_at_the_fermi_level_per_eV_per_atom": 0.36, "mean_states_per_eV_per_atom_in_ranges_from_the_fermi_level": {"−1.5 to 0 eV": 0.33, "−0.3 to 0 eV": 0.34, "0 to 0.3 eV": 0.37, "0 to 1.5 eV": 0.57}, "shares_at_the_fermi_level_percent": {"W 5d": 46, "Hf 5d": 40, "Si 3p": 7, "the rest": 6}, "states_at_the_fermi_level_per_eV_per_atom_of_its_element": {"Hf 5d": 0.43, "W 5d": 0.5, "Si 3p": 0.08}}, "structure": {"cell": {"a": 6.905, "b": 3.502, "c": 8.158}, "sites": [["Hf", "4c", 0.0417, 0.25, 0.1668], ["W", "4c", 0.1332, 0.25, 0.5605], ["Si", "4c", 0.2564, 0.25, 0.86]], "relaxed_in": "r²SCAN", "starting_structure": "a calculated one from the Materials Project"}, "ground_state": {"method": "r²SCAN", "program": "our DFT code", "energy_above_hull_meV_per_atom": 0, "magnetic_order": "none"}, "notes_on_the_results": {"notes": ["Within 1.5 eV of the Fermi level the density of states, per eV and atom and averaged over about 0.1 eV, is highest (0.76) at +1.00 eV. Within 1.5 eV of the Fermi level it is lowest (0.16) at −0.60 eV."]}, "run_times": {"this_property": ["Our DFT code, r²SCAN single point with density of states (12 atoms, 250 k-points, 1,520-point k-mesh for the density of states): 34 s on 16 vCPUs (AMD EPYC)."]}}